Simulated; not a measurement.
{"material": "amorphous SiO₂/largely crystalline HfO₂ with an oxide layer of 50% Sm and 50% Ti", "family": "dipole layers between amorphous silica and largely crystalline hafnia", "design": {"dopant": "Ti", "codopant": "Sm", "share": 50}, "added_cations_1e14_per_cm2": {"Sm": 3.63, "Ti": 3.63}, "method": "Learned potentials made this structure. NEP89 quenched the two films, and PET-MAD relaxed them, and then, with every mass set to 25 u, melted the middle of the stack at 5000 K, held it at 3200 K for 4.5 ps, cooled it to 1400 K in 9 ps and then to 100 K, and relaxed it. r²SCAN in our DFT code at 500 eV (PAW, Γ point, dipole correction) then relaxed it for up to 12 steps, towards 0.12 eV/Å. Atoms tagged 0 stayed where the potentials put them, and those tagged 2 moved as one body. The undoped stacks' and crystalline oxides' values were calculated beforehand in our DFT code, with the same PAW files. A threshold shift is the vacuum step of a blank, which is the same stack with a layer of HfO₂, less this stack's. The learned potential is poor for open 4f shells, so it melted Y in place of Sm, and only the DFT relaxation tells the two apart. There Sm is trivalent, with its 4f electrons held in the core, so their levels are left out of the gap.", "check_against_measurements": "This method missed its check: for six elements, differences between mean shifts were 0.32 V off, where 0.25 was allowed and predicting no change gives 0.44. That supports a large change's direction, and not its size. The other quantities are unchecked. No measured shift was compared for Sm. Measured with Ti alone, in other stacks: about +0.25 V for 1 nm of its oxide (Maeng et al., Applied Physics Letters 96, 082905, 2010).", "limits": "There is no silicon channel, gate metal or fixed charge, and the layer was put at the interface by hand. The potentials have no explicit long-range electrostatics. PET-MAD's energies favour large dipoles more than r²SCAN's do, so it probably exaggerates differences between layers. The slab's free faces can set its gap. The melt's height is fixed by an assumed volume for each oxide, which the added thickness mostly repeats.", "note": "This is one small glass. Its step scatters from glass to glass by 0.6 to 1.2 V, depending on the layer, so only the mean of many is a prediction. A state's shares are as our DFT code divides it among the atoms, and another division would give other shares.", "caution": "Some of these results are doubtful; see the notes after them.", "zero_of_the_shifts": "The blank only adds HfO₂ to HfO₂, which should shift nothing, yet its vacuum step lies 0.26 ± 0.05 V from that of the stack with no layer, for an unknown cause. So the zero of these shifts is unsure by about that much, and those from the blank were mostly more negative than the measured ones. This layer's mean shift is negative from the blank and positive from the stack with no layer, so the calculation doesn't show which way it moves a threshold.", "threshold_shift_of_all_cells_V": {"mean": -0.202, "standard_error": 0.065, "cells": 126, "mean_from_the_stack_with_no_layer": 0.062}, "r2SCAN": {"vacuum_step_hafnia_less_silica_eV": -2.48, "slab_gap_eV": 3.442, "highest_filled_state_shares": {"O": 0.95, "Si": 0.04, "Hf": 0.0, "Sm": 0.01, "Ti": 0.0}, "lowest_empty_state_shares": {"O": 0.28, "Si": 0.0, "Hf": 0.19, "Sm": 0.0, "Ti": 0.53}, "threshold_shift_V": 0.622, "largest_force_left_eV_per_angstrom": 0.165, "dopants": {"Sm": {"effective_coordination_number": 5.87, "oxygen_bond_angstrom": 2.386, "share_of_its_oxygens_on_Si": 0.57, "share_of_its_oxygens_on_Hf": 0.57}, "Ti": {"effective_coordination_number": 3.88, "oxygen_bond_angstrom": 1.832, "share_of_its_oxygens_on_Si": 0.27, "share_of_its_oxygens_on_Hf": 0.53}}, "Si_O_Si_bridges": 41, "oxygens_on_one_Si": 15, "O_O_bonds": 0}, "structure_from_the_learned_potentials": {"cell_angstrom": [10.5, 10.5, 29.0], "elements": "O O Si O Si O O O O O Si Si O O O O O O O Si O O Si O O O O O Si O O O O Si O Si O Si O O Si O O O Si O O O Si O Si Si Si Si Si O O O O O O O O O Si Si Si Si O Si O Si Hf O O O Hf Hf O O O O O O Hf Hf O O O O O O O O O O O O O O O Hf Hf O O Hf Hf O O Hf Hf O O O Hf O O Hf Hf Hf O Hf O O O O O Hf O O Hf Hf O Hf O O O O Hf Hf O O Hf Hf O Sm O O Sm O O O O O O Ti O Sm O Sm Ti Ti O Ti O O", "tags": "0001001101111000001110110011010100000101011001001011111111001111100000001122122121212221211112212222221121111222212211221121211222112111121211121111111111111111111111", "positions_angstrom": [[3.497, 2.172, 6.165], [4.709, 10.22, 8.492], [0.591, 2.062, 8.527], [7.545, 2.602, 9.291], [2.102, 1.363, 6.175], [1.678, 7.81, 5.067], [1.265, 3.89, 11.381], [9.856, 10.205, 14.777], [9.574, 1.588, 8.183], [8.373, 0.271, 10.39], [7.191, 4.15, 9.622], [9.44, 4.41, 13.865], [5.885, 0.914, 10.578], [1.025, 2.388, 5.51], [9.637, 4.157, 6.258], [4.038, 8.484, 5.719], [7.383, 0.137, 8.134], [5.687, 0.768, 6.325], [5.003, 7.313, 10.498], [1.611, 5.26, 10.643], [0.488, 5.544, 9.52], [10.448, 8.305, 8.8], [4.699, 1.023, 9.486], [8.544, 4.939, 10.001], [1.365, 6.654, 7.448], [8.922, 6.267, 7.879], [9.424, 7.15, 10.805], [2.416, 7.884, 9.69], [2.509, 8.99, 5.825], [7.401, 0.772, 12.8], [2.26, 10.498, 5.3], [0.662, 1.87, 10.132], [4.19, 7.248, 8.096], [8.236, 1.189, 9.002], [9.948, 6.637, 5.532], [6.011, 10.142, 7.466], [7.526, 5.428, 5.838], [3.739, 6.936, 9.605], [5.747, 3.474, 6.24], [1.899, 9.847, 11.46], [4.978, 2.168, 6.78], [9.778, 5.821, 13.185], [10.107, 3.097, 13.108], [4.911, 2.234, 8.423], [9.001, 5.64, 6.387], [6.62, 9.068, 11.57], [5.216, 6.1, 6.2], [1.629, 1.094, 7.724], [10.348, 6.912, 12.175], [0.963, 3.523, 7.887], [2.83, 0.618, 11.774], [9.499, 6.154, 9.423], [6.069, 0.644, 16.458], [0.639, 2.39, 11.797], [5.675, 7.773, 11.913], [3.118, 5.465, 10.031], [6.731, 6.608, 12.358], [0.057, 8.398, 12.711], [6.573, 4.87, 8.293], [2.074, 9.091, 7.378], [2.356, 6.497, 14.31], [3.388, 1.204, 10.372], [6.272, 4.161, 10.96], [5.218, 1.388, 15.334], [7.003, 0.115, 11.407], [6.244, 4.941, 6.686], [4.938, 7.596, 6.728], [1.471, 7.997, 8.373], [6.199, 8.6, 7.0], [1.042, 6.544, 5.849], [1.518, 5.007, 5.565], [0.704, 3.779, 6.285], [1.181, 3.59, 16.35], [4.875, 4.844, 13.552], [6.333, 6.451, 22.118], [9.833, 3.928, 21.928], [4.49, 0.847, 18.735], [8.083, 5.336, 22.41], [8.079, 9.215, 23.863], [7.655, 8.697, 19.11], [6.333, 3.926, 21.926], [6.726, 6.251, 19.322], [2.832, 6.45, 22.119], [9.697, 5.328, 17.9], [4.582, 5.336, 22.41], [1.081, 0.088, 22.395], [8.086, 6.776, 23.93], [2.952, 2.168, 18.372], [9.832, 1.207, 22.11], [1.37, 5.282, 20.324], [7.158, 5.733, 16.817], [2.845, 9.471, 15.314], [1.923, 7.495, 17.669], [4.58, 9.216, 23.867], [4.583, 6.775, 23.933], [9.97, 2.403, 18.132], [6.33, 9.179, 21.914], [4.581, 3.962, 23.879], [9.833, 6.453, 22.108], [4.58, 1.52, 23.924], [9.833, 9.182, 21.912], [6.333, 7.925, 23.5], [2.736, 3.693, 19.795], [1.076, 2.53, 20.055], [2.832, 9.176, 21.913], [5.949, 3.87, 19.789], [9.512, 2.398, 20.117], [8.465, 0.584, 20.255], [8.916, 7.957, 16.56], [1.081, 5.336, 22.408], [9.833, 7.924, 23.495], [1.083, 3.962, 23.88], [1.082, 1.519, 23.926], [7.968, 3.557, 19.584], [2.832, 7.925, 23.501], [2.832, 1.203, 22.108], [1.385, 1.647, 16.29], [3.404, 8.604, 17.02], [9.832, 2.669, 23.508], [6.332, 2.669, 23.506], [5.246, 4.263, 17.939], [9.627, 9.461, 19.708], [8.081, 3.962, 23.882], [7.413, 10.344, 16.068], [2.831, 3.926, 21.925], [4.419, 5.084, 20.332], [2.74, 3.796, 15.202], [4.581, 0.087, 22.394], [1.078, 6.775, 23.93], [6.332, 1.203, 22.112], [8.368, 6.832, 18.085], [1.242, 1.029, 18.367], [8.082, 1.52, 23.928], [0.879, 6.191, 18.647], [9.951, 7.488, 19.353], [4.341, 6.481, 16.197], [6.238, 1.622, 17.796], [1.081, 9.215, 23.866], [9.019, 1.233, 13.82], [8.082, 0.09, 22.395], [4.658, 2.433, 20.116], [4.517, 7.914, 12.978], [5.964, 8.24, 19.929], [2.832, 2.669, 23.504], [7.83, 4.254, 13.703], [10.365, 9.552, 10.809], [10.215, 0.994, 12.151], [2.036, 1.839, 12.562], [2.508, 8.504, 13.306], [1.941, 4.534, 17.946], [2.758, 10.164, 18.178], [5.067, 10.026, 17.169], [10.046, 4.362, 15.391], [8.521, 2.222, 15.436], [0.771, 0.004, 20.163], [3.609, 5.446, 14.77], [10.104, 10.162, 17.846], [8.291, 3.524, 17.04], [4.898, 10.026, 20.15], [3.194, 1.207, 14.773], [9.096, 9.71, 16.299], [5.508, 5.98, 17.574], [1.368, 6.446, 11.754], [6.424, 4.875, 12.656], [3.787, 0.126, 12.957], [4.797, 7.666, 18.428]]}, "structure_after_r2SCAN": {"cell_angstrom": [10.5, 10.5, 29.0], "elements": "O O Si O Si O O O O O Si Si O O O O O O O Si O O Si O O O O O Si O O O O Si O Si O Si O O Si O O O Si O O O Si O Si Si Si Si Si O O O O O O O O O Si Si Si Si O Si O Si Hf O O O Hf Hf O O O O O O Hf Hf O O O O O O O O O O O O O O O Hf Hf O O Hf Hf O O Hf Hf O O O Hf O O Hf Hf Hf O Hf O O O O O Hf O O Hf Hf O Hf O O O O Hf Hf O O Hf Hf O Sm O O Sm O O O O O O Ti O Sm O Sm Ti Ti O Ti O O", "tags": "0001001101111000001110110011010100000101011001001011111111001111100000001122122121212221211112212222221121111222212211221121211222112111121211121111111111111111111111", "positions_angstrom": [[3.497, 2.172, 6.165], [4.709, 10.22, 8.492], [0.591, 2.062, 8.527], [7.535, 2.595, 9.289], [2.102, 1.363, 6.175], [1.678, 7.81, 5.067], [1.331, 3.901, 11.321], [9.702, 10.354, 14.526], [9.574, 1.588, 8.183], [8.343, 0.291, 10.398], [7.178, 4.138, 9.616], [9.442, 4.49, 13.82], [5.854, 0.879, 10.566], [1.025, 2.388, 5.51], [9.637, 4.157, 6.258], [4.038, 8.484, 5.719], [7.383, 0.137, 8.134], [5.687, 0.768, 6.325], [4.982, 7.383, 10.538], [1.607, 5.291, 10.611], [0.471, 5.545, 9.5], [10.448, 8.305, 8.8], [4.682, 1.027, 9.473], [8.541, 4.906, 10.006], [1.365, 6.654, 7.448], [8.922, 6.267, 7.879], [9.37, 7.146, 10.765], [2.414, 7.92, 9.697], [2.509, 8.99, 5.825], [7.344, 0.882, 12.759], [2.26, 10.498, 5.3], [0.684, 1.869, 10.124], [4.19, 7.248, 8.096], [8.236, 1.189, 9.002], [9.948, 6.637, 5.532], [6.011, 10.142, 7.466], [7.526, 5.428, 5.838], [3.746, 6.98, 9.612], [5.747, 3.474, 6.24], [1.961, 9.923, 11.487], [4.978, 2.168, 6.78], [9.652, 5.924, 13.176], [10.168, 3.234, 13.06], [4.911, 2.234, 8.423], [9.001, 5.64, 6.387], [6.661, 9.066, 11.636], [5.216, 6.1, 6.2], [1.629, 1.094, 7.724], [10.29, 6.953, 12.129], [0.963, 3.523, 7.887], [2.891, 0.696, 11.789], [9.474, 6.131, 9.415], [6.122, 0.991, 16.226], [0.684, 2.438, 11.769], [5.698, 7.774, 11.957], [3.123, 5.514, 10.034], [6.725, 6.55, 12.346], [0.032, 8.426, 12.669], [6.573, 4.87, 8.293], [2.074, 9.091, 7.378], [2.275, 6.404, 14.213], [3.382, 1.271, 10.356], [6.255, 4.137, 10.958], [5.578, 1.94, 15.071], [6.979, 0.121, 11.407], [6.244, 4.941, 6.686], [4.938, 7.596, 6.728], [1.471, 7.997, 8.373], [6.199, 8.6, 7.0], [1.042, 6.544, 5.849], [1.518, 5.007, 5.565], [0.704, 3.779, 6.285], [1.113, 3.642, 16.352], [4.864, 4.834, 13.518], [6.349, 6.751, 21.955], [9.849, 4.228, 21.765], [4.535, 1.197, 18.56], [8.099, 5.635, 22.247], [8.094, 9.514, 23.701], [7.669, 9.022, 19.045], [6.349, 4.226, 21.763], [6.737, 6.559, 19.145], [2.848, 6.75, 21.956], [9.599, 5.673, 17.71], [4.598, 5.636, 22.247], [1.097, 0.388, 22.233], [8.102, 7.076, 23.767], [2.95, 2.471, 18.177], [9.848, 1.507, 21.947], [1.337, 5.561, 20.177], [7.104, 6.431, 16.476], [2.732, 9.576, 15.256], [1.918, 7.751, 17.622], [4.596, 9.515, 23.705], [4.598, 7.075, 23.77], [10.111, 2.833, 18.012], [6.346, 9.478, 21.751], [4.596, 4.262, 23.716], [9.848, 6.753, 21.945], [4.596, 1.82, 23.762], [9.849, 9.481, 21.749], [6.349, 8.225, 23.338], [2.725, 3.988, 19.627], [1.146, 2.772, 19.991], [2.848, 9.476, 21.751], [6.012, 4.264, 19.608], [9.579, 2.705, 19.98], [8.497, 0.91, 20.107], [9.096, 8.465, 16.527], [1.097, 5.636, 22.246], [9.849, 8.223, 23.332], [1.099, 4.262, 23.718], [1.098, 1.819, 23.764], [8.013, 3.838, 19.48], [2.848, 8.224, 23.338], [2.847, 1.502, 21.946], [1.373, 1.714, 16.23], [3.347, 8.883, 16.972], [9.848, 2.969, 23.345], [6.348, 2.968, 23.343], [5.752, 4.516, 17.648], [9.631, 9.762, 19.548], [8.097, 4.261, 23.719], [7.173, 10.292, 16.004], [2.846, 4.226, 21.762], [4.428, 5.431, 20.1], [2.731, 3.83, 15.218], [4.596, 0.386, 22.231], [1.093, 7.074, 23.767], [6.348, 1.503, 21.949], [8.381, 7.255, 17.864], [1.296, 1.217, 18.293], [8.098, 1.819, 23.766], [0.809, 6.434, 18.494], [9.952, 7.789, 19.222], [4.212, 6.569, 16.137], [6.348, 1.81, 17.656], [1.097, 9.514, 23.704], [8.947, 1.466, 13.706], [8.098, 0.389, 22.232], [4.697, 2.815, 19.866], [4.579, 7.927, 13.059], [5.979, 8.535, 19.779], [2.848, 2.968, 23.341], [7.851, 4.119, 13.754], [10.393, 9.615, 10.748], [10.189, 1.115, 12.133], [2.054, 1.888, 12.563], [2.476, 8.528, 13.302], [1.894, 4.79, 17.823], [2.804, 10.39, 18.214], [4.708, 10.718, 16.697], [9.986, 4.393, 15.355], [8.629, 1.948, 15.664], [0.792, 0.252, 20.074], [3.57, 5.449, 14.739], [10.097, 10.574, 17.767], [8.135, 3.701, 16.914], [4.955, 10.351, 19.957], [3.403, 1.377, 14.812], [9.02, 10.232, 16.153], [5.575, 6.332, 17.34], [1.297, 6.451, 11.73], [6.413, 4.825, 12.656], [3.912, 0.246, 12.931], [4.973, 8.127, 18.101]]}, "notes_on_the_results": {"known_limit": "Where our DFT code holds a lanthanide's 4f shell in the core, it uses pslibrary's PAW files with an added f projector. That projector was set by agreement with VASP, so a repeat in VASP isn't wholly independent. "}, "run_times": ["melt and quench of 2 cells with the learned potential PET-MAD, 64 runs (166 atoms): 2,433 to 7,972 s each on 4 vCPUs (AMD EPYC, Intel Xeon).", "r²SCAN relaxation in our DFT code, 128 runs (166 atoms): 126 to 1,040 s each on 16 vCPUs (AMD EPYC, Intel Xeon).", "HSE06 single point in our DFT code, 4 runs (166 atoms): 474 to 921 s each on 16 vCPUs (AMD EPYC)."]}